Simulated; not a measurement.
{"formula": "SrAl4Sb2O12", "space_group": "I4/m", "property": "Mössbauer parameters", "of": {"nucleus": "121Sb"}, "method": {"name": "r²SCAN", "program": "dft", "known_error": "In our tests its isomer shifts missed 16 measured ones by 0.5 mm/s on average, and its quadrupole couplings missed 83 measured ones of various elements, three of them Sb's, by 10% in the median."}, "notes": ["The parameters are for atoms at rest. Velocities are for the γ ray of 37.13 keV. The coupling is eQVzz, for the ground level's tabulated quadrupole moment Q of −543 mb (Stone, IAEA, INDC(NDS)-0833, 2021).", "The isomer shift is against InSb, from the density at the nucleus by a straight line that is fitted to the measured shifts of 16 sites. In our tests that line put InSb itself at +0.47 mm/s, and not at zero. How well it ranks similar crystals hasn't been tested.", "Spin–orbit coupling is left out, which can move the gradients at and beside Sb. In our tests it moved some heavy elements' by next to nothing, and Bi's in Bi₂Se₃ by over half.", "The remaining notes are on the crystal's structure and ground state.", "The gap in r²SCAN is typically 20 to 30% too narrow, by our tests."], "values": {"sites": {"Sb": {"isomer_shift_mm_per_s": 8.28, "quadrupole_coupling_mm_per_s": -2.25, "Vzz_1e21_V_per_m2": 5.14, "asymmetry": 0.03, "Vzz_axis": "at right angles to c"}}}, "structure": {"cell": {"a": 9.792, "c": 8.779}, "sites": [["Sr", "4e", 0, 0, 0.224], ["Al", "16i", 0.1489, 0.3334, 0.1658], ["Sb", "8h", 0.1648, 0.6488, 0], ["O", "8h", 0.1489, 0.1981, 0], ["O", "8h", 0.1584, 0.4513, 0], ["O", "16i", 0.0395, 0.6679, 0.174], ["O", "16i", 0.1543, 0.1986, 0.3304]], "relaxed_in": "r²SCAN", "starting_structure": "a guess, made by putting other elements into another crystal's structure, and relaxing or resizing it with learned potentials"}, "ground_state": {"method": "r²SCAN", "program": "dft", "energy_above_hull_meV_per_atom": 1, "magnetic_order": "none"}, "notes_on_the_results": {"notes": ["By Löwdin's projections, Sb's valence shell holds 0.94 s and 1.73 p electrons, of which the p orbital along the axis of Vzz holds 0.57 electrons, and the two across it 0.58 each on average. These counts move charge from anions to cations, so they compare only between sites with like neighbours, and to about 0.03 electron. In our tests an imbalance of under 0.2 electron followed the gradient poorly. In a few test crystals an s electron was worth about −19 mm/s of shift, and a p electron +1."]}, "run_times": {"this_property": ["r²SCAN single point with electric field gradients (38 atoms, 96 k-points): 10 s on 16 vCPUs (AMD EPYC).", "r²SCAN single point (38 atoms, 96 k-points): 17 s on 16 vCPUs (AMD EPYC).", "Together these used 7.2 vCPU-minutes."]}}